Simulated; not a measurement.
{"series": "Be in place of Al at the dislocations of AlAs", "what_changes": "the dislocation", "about": "These values are gathered from the members' own records, and the series may have further members that aren't given here. A pair of members is compared in the methods that have both. The methods disagree on it if two put it in opposite orders, each by more than any stated margin, and it's otherwise too close to tell if one is within that margin. Signs are counted likewise. A percentage is null where the mean size is within the margin. Agreement between methods doesn't show that they're right.", "quantities": [{"quantity": "the binding energy at the best place found, with the Fermi level at mid-gap unless a note says otherwise, in eV (positive for attraction)", "methods_and_checks": ["Plane-wave PAW DFT, on periodic arrays of dislocations 1 to 4 nm apart. r²SCAN relaxed the structures, and the other methods are single points. This kind of calculation missed its small check against measurements. In Si, r²SCAN binds neutral O 44% and neutral B 90% more strongly than measured, and neutral Au 53% more weakly, though measurements average over sites. A weaker check of sites, mostly against images of nitride alloys, passed with 9 of 10: in eight cases in GaN, AlN and diamond (four from one experiment) r²SCAN puts the solute on the observed side of the core, as its size alone would, and in GaN it picks the dislocation that gathers more Al, but not the one that gathers more Mg. Binding energies in other hosts, and the charge levels, are unchecked."], "members": [{"member": "90° Shockley partial (Al core; double period)", "note": "Its charge is +1 at the core and −1 in the perfect crystal. Its record lists doubts.", "r²SCAN": 0.7}, {"member": "90° Shockley partial (As core; double period)", "note": "Its charge is −1 at the core and −1 in the perfect crystal. Its record lists doubts."}, {"member": "30° Shockley partial (Al core)", "note": "Its charge is +1 at the core and −1 in the perfect crystal. Its record lists doubts.", "r²SCAN": 0.68, "HSE06": 0.76, "dielectric-dependent r²SCAN hybrid": 0.8}, {"member": "30° Shockley partial (As core)", "note": "Its charge is −1 at the core and −1 in the perfect crystal. Its record lists doubts."}, {"member": "perfect 60° dislocation (Al core)", "note": "Its charge is −1 at the core and −1 in the perfect crystal. Its record lists doubts.", "r²SCAN": 0.51, "HSE06": 0.47, "dielectric-dependent r²SCAN hybrid": 0.51}, {"member": "perfect 60° dislocation (As core)", "note": "Its charge is +1 at the core and −1 in the perfect crystal. Its record lists doubts.", "r²SCAN": 0.07, "HSE06": 0.26, "dielectric-dependent r²SCAN hybrid": 0.16}]}]}